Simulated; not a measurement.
{"formula": "MgCd2O3", "space_group": "Cc", "property": "Pockels effect", "method": {"name": "r²SCAN perturbation theory for χ⁽²⁾, the Raman tensors, the Born charges and the vibrations at Γ, in a clamped cell at 0 K and at low optical frequency", "program": "The DFT code, with our own scripts for combining those by Veithen, Gonze and Ghosez's formula", "known_error": "In our tests on three crystals whose gaps in r²SCAN are under 1.5 eV, CdSe's r was 0.9 times the measured one, GaAs's 1.4 times, and CuCl's had the wrong sign."}, "notes": ["r is in Voigt's notation, with x along a, y along b and z normal to both. Symmetry gives the entries that aren't listed, and all change sign in the inverted crystal.", "Each largest value is over all polarisations of the light and directions of the field. The field's sense, which isn't given, is the one that makes r positive, and its parts' signs follow that.", "A field E changes the refractive index n by −n³rE/2.", "The electrons' and the ions' parts are given for the six largest entries only.", "The remaining notes are on the crystal's structure and ground state.", "The gap of an oxide of Zn, Cd, In or tetravalent Sn in r²SCAN is often half the real one."], "caution": "The crystal's structure or ground state is in some doubt; see the notes after the results.", "structure": {"cell": {"a": 5.968, "b": 10.457, "c": 5.924, "beta": 108.53}, "sites": [["Mg", "4a", 0, 0.0795, 0], ["Cd", "4a", 0.0026, 0.2433, 0.4986], ["Cd", "4a", 0.4964, 0.0841, 0.4985], ["O", "4a", 0.1088, 0.0676, 0.3522], ["O", "4a", 0.1174, 0.2349, 0.8893], ["O", "4a", 0.1526, 0.4147, 0.3887]], "relaxed_in": "r²SCAN", "starting_structure": "a calculated one from the Alexandria database"}, "values": {"largest_r_pm_per_V": 5.25, "largest_n3r_pm_per_V": 49.2, "largest_n3r_over_the_permittivity_along_the_field_pm_per_V": 5.6, "of_the_largest_r": {"light_polarised": "at θ = 3° from z and φ = 0° from x", "field": "at θ = 1° from z and φ = 0° from x", "electrons_part_pm_per_V": 5.89, "ions_part_pm_per_V": -0.64, "clamped_permittivity_along_the_field": 8.81, "vibrations_that_give_most": [{"frequency_cm-1": 191, "part_pm_per_V": -0.47, "kinetic_energy": "44% on Mg, 28% on Cd and 28% on O"}, {"frequency_cm-1": 108, "part_pm_per_V": -0.35, "kinetic_energy": "83% on Cd"}, {"frequency_cm-1": 360, "part_pm_per_V": 0.33, "kinetic_energy": "88% on O"}]}, "r_pm_per_V": {"r33": 5.23, "r62": 3.22, "r21": 3.13, "r11": -3.11, "r51": -1.99, "r13": -1.94, "r23": -1.88, "r42": -1.84, "r53": 0.39, "r31": 0.29}, "electrons_parts_pm_per_V": {"r33": 5.88, "r62": 3.1, "r21": 3.13, "r11": -2.81, "r51": -2.0, "r13": -1.97}, "ions_parts_pm_per_V": {"r33": -0.65, "r62": 0.12, "r21": 0.0, "r11": -0.3, "r51": 0.01, "r13": 0.03}, "refractive_indices_for_light_polarised": {"at θ = 29° from z and φ = 0° from x": 2.105, "along b": 2.111, "at θ = 61° from z and φ = 180° from x": 2.12}}, "ground_state": {"method": "r²SCAN", "program": "dft", "energy_above_hull_meV_per_atom": 108, "magnetic_order": "none"}, "notes_on_the_results": {"notes": ["The electrons' response keeps r²SCAN's own gap, which is about 1.0 eV on its k-mesh, though a mesh can miss the band edges. The cell is clamped, as above its acoustic resonances, so the part that a piezoelectric strain adds is left out.", "The product n³r is largest for about the same light and field as r.", "The ratio of n³r to the clamped permittivity along the field is largest for about the same light and field as r.", "The remaining notes are on the crystal's structure and ground state.", "Another structure of this formula, one from Alexandria in space group Cmc2_1, lies 23 meV per atom below the crystal."]}, "run_times": {"this_property": ["r²SCAN DFPT Raman tensors and χ⁽²⁾ with their ground state (12 atoms, 4×4×4 k-mesh, 8×8×8 k-mesh for the density and further k-points of its own for the field's response): 11 min on 16 vCPUs (AMD EPYC).", "r²SCAN DFPT Γ-point phonons, permittivity and Born charges with their ground state (12 atoms, 135 k-points, 525-point k-mesh for the density and further k-points of its own for the field's response): 4.7 min on 16 vCPUs (AMD EPYC).", "Together these used 4.1 vCPU-hours."]}}